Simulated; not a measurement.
{"formula": "SnTe", "space_group": "Pnma", "property": "spin–orbit splittings at the band edges", "method": {"name": "r²SCAN with spin–orbit coupling", "program": "dft", "known_error": "In our tests on 11 semiconductors with no atom heavier than tellurium, r²SCAN's split-off energies were typically 5% under the measured ones (in Carrier and Wei, arXiv:cond-mat/0403409), while its gaps are usually too narrow, and its spin splittings have had only one test against measurement (Sakano et al., arXiv:1205.3005)."}, "notes": ["The bands, and so the gap, were made self-consistent with spin–orbit coupling, with no atom moved.", "The crystal has an inversion, which with time reversal keeps every level twofold, so no band's spins are split.", "Coordinates of k are in the reciprocal axes of the conventional cell."], "caution": "Some of these results are doubtful; see the notes after them.", "structure": {"cell": {"a": 12.255, "b": 4.429, "c": 4.748}, "sites": [["Sn", "4c", 0.12, 0.25, 0.0922], ["Te", "4c", 0.358, 0.25, 0.0112]], "relaxed_in": "r²SCAN+rVV10", "starting_structure": "a calculated one from the Open Quantum Materials Database"}, "values": {"r²SCAN_gap_without_the_coupling_eV": 0.3, "r²SCAN_gap_with_the_coupling_eV": 0.22, "valence_top_at": "near k = (0, 0, 0.37)", "conduction_bottom_at": "near k = (0, 0, 0.11)", "valence_spin_splitting_meV": 0, "valence_spin_splitting_coefficient_α_eV_Å": 0, "conduction_spin_splitting_meV": 0, "conduction_spin_splitting_coefficient_α_eV_Å": 0}, "measured": ["Measured on SnTe (Fm-3m): band gap 0.18 eV.", "Measured on SnTe (phase not stated): band gap 0.3 eV (8e+20 carriers per cm³, 4.2 K, p-type, tunnelling)."], "ground_state": {"method": "r²SCAN+rVV10", "program": "dft", "energy_above_hull_meV_per_atom": 13, "magnetic_order": "none"}, "notes_on_the_results": {"notes": ["In so narrow a gap the coupling may have inverted the bands, which this calculation doesn't check.", "Without the coupling, neither edge is a threefold level that lies clear of the other bands, so no split-off energy is given.", "The remaining notes are on the crystal's structure and ground state.", "The crystal lies 13 meV per atom above another structure of this formula, a measured one (COD 4031692) in space group Fm-3m.", "In r²SCAN+rVV10, a gap as narrow as this crystal's is often half the real one, or less."]}, "run_times": {"this_property": ["r²SCAN single point, 2 runs (8 atoms): 11 s (40 k-points) and 12 s (168 k-points) on 4 vCPUs.", "r²SCAN single point with band energies (8 atoms, 100 k-points, bands at 121 k-points): 6 s on 16 vCPUs (AMD EPYC).", "r²SCAN single point with band energies, 3 runs (8 atoms, 100 k-points): from 9 s to 28 s (both of those: bands at 10 k-points) on 4 vCPUs, summing to 49 s.", "r²SCAN+SOC single point with band energies (8 atoms, 60 k-points, with a search for the band edges): 3.9 min on 16 vCPUs (AMD EPYC).", "Together these used 69 vCPU-minutes."]}}